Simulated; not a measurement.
{"series": "Adsorption of the hydrides of Si, P, S and Cl on graphite(0001), beyond DFT", "what_changes": "the element", "about": "These values are gathered from the members' own records, and the series may have further members that aren't given here. A pair of members is compared in the methods that have both. The methods disagree on it if two put it in opposite orders, each by more than any stated margin, and it's otherwise too close to tell if one is within that margin. Signs are counted likewise. A percentage is null where the mean size is within the margin. Agreement between methods doesn't show that they're right.", "quantities": [{"quantity": "adsorption energy, in eV", "methods_and_checks": ["Plane-wave PAW DFT, with one adsorbate in a periodic slab's cell. A learned potential proposed the poses, r²SCAN+rVV10 relaxed the best, and the other functionals took its lowest structure, which they relaxed again on metals and left as it was elsewhere, so another form may be lower in them. Each value is for the lowest structure found in which the adsorbate stays whole, counted from the clean slab and the free adsorbate, and is negative for binding. A member that reacted in every start, or in effect in its lowest structure, is missing. Reactions weren't searched for and no barrier was calculated, so a member with no remark on a lower product may be only metastable too. Members can also differ in their cell, as each one's coverage shows, and unlike surfaces in their slab's thickness and in how fully they're ended. The methods beyond DFT are single points on r²SCAN+rVV10's structures. The RPA takes the whole slab and PBEsol's orbitals, and rSE adds renormalised single excitations. A CCSD(T)-corrected value is RPA+rSE's on the slab, or failing that r²SCAN+rVV10's, plus CCSD(T)'s difference from it on a capped cluster."], "members": [{"member": "SiH4", "note": "0.8 per nm²; no bond to the surface; in r²SCAN+rVV10 its class is unchecked against measurements; in RPA its class is unchecked against measurements", "RPA": -0.19, "r²SCAN+rVV10": -0.23, "rev-vdW-DF2": -0.23, "RPBE-D3": -0.22}, {"member": "H2S", "note": "0.8 per nm²; no bond to the surface; in r²SCAN+rVV10 its class is unchecked against measurements; in RPA its class passed our check against measurements", "RPA": -0.15, "r²SCAN+rVV10": -0.19, "rev-vdW-DF2": -0.18, "RPBE-D3": -0.19}, {"member": "HCl", "note": "0.8 per nm²; no bond to the surface; in r²SCAN+rVV10 its class is unchecked against measurements; in RPA its class is unchecked against measurements", "RPA": -0.13, "r²SCAN+rVV10": -0.18, "rev-vdW-DF2": -0.16, "RPBE-D3": -0.19}], "agreement": {"margin": 0.05, "all methods": {"on_each_member's_sign": {"agree": 3, "disagree": 0}, "on_each_pair's_order": {"agree": 0, "disagree": 0, "too_close_to_tell": 3}}, "r²SCAN+rVV10 against RPA": {"on_each_member's_sign": {"agree": 3, "disagree": 0}, "on_each_pair's_order": {"agree": 0, "disagree": 0, "too_close_to_tell": 3}, "mean_difference": -0.0433, "mean_absolute_difference_as_percent_of_the_mean_size": 27.7, "mean_absolute_difference_in_changes_between_members_as_percent_of_their_mean_size": null}, "rev-vdW-DF2 against RPA": {"on_each_member's_sign": {"agree": 3, "disagree": 0}, "on_each_pair's_order": {"agree": 1, "disagree": 0, "too_close_to_tell": 2}, "mean_difference": -0.0333, "mean_absolute_difference_as_percent_of_the_mean_size": 21.3, "mean_absolute_difference_in_changes_between_members_as_percent_of_their_mean_size": null}, "RPBE-D3 against RPA": {"on_each_member's_sign": {"agree": 3, "disagree": 0}, "on_each_pair's_order": {"agree": 0, "disagree": 0, "too_close_to_tell": 3}, "mean_difference": -0.0433, "mean_absolute_difference_as_percent_of_the_mean_size": 27.7, "mean_absolute_difference_in_changes_between_members_as_percent_of_their_mean_size": null}}}]}